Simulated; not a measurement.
{"formula": "ScZrNiCu", "space_group": "Amm2", "property": "orbital make-up of the electronic states", "method": {"name": "r²SCAN, with Löwdin's projections of the states", "program": "our DFT code", "known_error": "In our tests on 61 crystals, our DFT code and VASP agreed within 0.05 eV on a centre and 1 point on a share nine times in ten, but another choice of orbitals often changes a share by 10 to 60% of itself, and typically moves a centre by 0.1 eV, or by 0.3 for an early metal's d and 0.7 for a metal's p."}, "notes": ["Our DFT code projects the states on free atoms' orbitals, made orthogonal by Löwdin's method, and our own script averages over energy, so counts and shares are approximate.", "A shell's centre is the mean energy of the middle 80% of its filled states, over all its element's atoms, and its marks are the means around their 10% and 90% points. Its count includes its share of the bonds, so a formally empty shell has one too.", "Energies are from the Fermi level, and states are counted down to −12 eV, or −17 for Sc 3d and Zr 4d. A shell may have gaps between its marks, so its centre is a mean and needn't be a level. Weight in a distant band can pull a mark far out, and the centre too.", "Densities of states are of both spins, and are converged to about 5%, except beside narrow peaks and in dips. Those at the Fermi level are averaged over about 0.1 eV, so beside a steep edge they take in its tail.", "The rest of the states lies in shells that aren't named, such as most elements' outer s, or in no orbital, as between the atoms. Most metals' empty p shells aren't projected on, so their neighbours' counts and shares take in part of that weight.", "The d shell of Sc is wide enough to take in part of the neighbours' states, so its weight in the filled states and at the Fermi level can be too high."], "structure": {"cell": {"a": 4.103, "b": 3.264, "c": 10.103}, "sites": [["Sc", "2a", 0, 0, 0], ["Zr", "2b", 0.5, 0, 0.2798], ["Ni", "2a", 0, 0, 0.7225], ["Cu", "2b", 0.5, 0, 0.5622]], "relaxed_in": "r²SCAN", "starting_structure": "a calculated one from the Alexandria database"}, "values": {"filled_shells": {"Sc 3d": {"electrons_per_atom": 1.9, "centre_eV": -1.87, "lower_mark_eV": -4.2, "upper_mark_eV": -0.2}, "Zr 4d": {"electrons_per_atom": 3.2, "centre_eV": -2.05, "lower_mark_eV": -4.2, "upper_mark_eV": -0.3}, "Ni 3d": {"electrons_per_atom": 8.8, "centre_eV": -2.22, "lower_mark_eV": -3.2, "upper_mark_eV": -1.5}, "Cu 3d": {"electrons_per_atom": 9.6, "centre_eV": -3.71, "lower_mark_eV": -4.2, "upper_mark_eV": -2.7}}, "states_at_the_fermi_level_per_eV_per_atom": 0.73, "mean_states_per_eV_per_atom_in_ranges_from_the_fermi_level": {"−1.5 to 0 eV": 0.68, "−0.3 to 0 eV": 0.81, "0 to 0.3 eV": 0.53, "0 to 1.5 eV": 0.96}, "shares_at_the_fermi_level_percent": {"Zr 4d": 38, "Sc 3d": 28, "Ni 3d": 9, "Cu 3d": 2, "the rest": 23}, "states_at_the_fermi_level_per_eV_per_atom_of_its_element": {"Sc 3d": 0.81, "Zr 4d": 1.1, "Ni 3d": 0.26, "Cu 3d": 0.066}}, "ground_state": {"method": "r²SCAN", "program": "our DFT code", "energy_above_hull_meV_per_atom": 39, "magnetic_order": "none"}, "notes_on_the_results": {"notes": ["Within 1.5 eV of the Fermi level the density of states, per eV and atom and averaged over about 0.1 eV, is highest (1.41) at +0.55 eV. Within 1.5 eV of the Fermi level it is lowest (0.39) at −1.40 eV."]}, "run_times": {"this_property": ["Our DFT code, r²SCAN single point with density of states (4 atoms, 1,089 k-points, 7,056-point k-mesh for the density of states): 23 s on 16 vCPUs (AMD EPYC)."]}}